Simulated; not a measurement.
{"film": "hydrogenated amorphous silicon carbonitride (SiCN:H) with 39% H", "gas": "HCl", "method": "Plane-wave PAW DFT in VASP 6.6.1, at Γ, in fixed periodic cells with one neutral molecule or atom of the gas. The learned potential PET-MAD-S 1.6, with D3, proposed the sites and paths, and chose the optimiser's steps. Any structure here was then relaxed on r²SCAN+rVV10's own forces, with a cutoff of 400 eV and VASP's standard PAW datasets for most non-metals. Those settings also gave the vibrations, and leave multiple bonds such as N₂'s about 1% too long. Energies are single points at those structures, with more accurate datasets and a cutoff of 600 eV, in r²SCAN+rVV10, rev-vdW-DF2, PBE0-D3(BJ) and r²SCAN. The last lacks long-range dispersion, and any of them may prefer another site or path than the first's. Spin is assumed to be absent. Energies have no zero-point or thermal term, unless they say so.", "cells": "The film is modelled by 5 periodic cells, with no surface, which were chosen from 12 for a low energy and a wide gap. Each was built from chosen groups, with no dangling bond, by Wooten, Winer and Weaire's bond switching on our own rough springs, at a chosen 1.9 g/cm³, so its chemistry is assumed, and a deposited film has more defects. The learned potential PET-MAD-S 1.6 then relaxed each, with or without a brief anneal, and kept whichever of 50 or more local disturbances lowered it, and r²SCAN+rVV10 relaxed it to zero stress. This case tried 5 of them, with their atoms relaxed again in VASP.", "check_against_measurements": "This case has no verdict of its own. r²SCAN+rVV10's medians, with zero-point energy, were compared with measurements by marks that were set beforehand. For He, Ne, H₂, O₂, Ar and N₂ in plain, melt-quenched amorphous SiO₂ they're 0.07 eV from silica glass's heats of solution on average, and five bind too strongly. That passes the mark of 0.1 eV, but is 64% of their mean size, so it shows little more than that they're small. SiO₂ of ordinary density that was built by bond switching does the same.", "known_errors": "These are in r²SCAN+rVV10, with percentages of the values' mean size. A case's cells scatter by 0.12 eV (33%) on average, as a standard deviation, so a median of five is itself rough. In cells of 22 films, nearly all of light elements, eight k-points, relaxing at the final settings, or single points in a second code (our DFT code) each moved the value by at most 0.006 eV (under 2%) on average, as did eight copies of the cell with one molecule, in the learned potential. A harder search from another seed found a site more than 0.05 eV lower in 1 of 30 cells, by 0.38 eV (57% of that one).", "film_alone": {"atoms_in_a_cell": {"Si": 36, "N": 22, "C": 28, "H": 54}, "density_g_per_cm3": 1.9, "median_gap_at_Γ_eV": {"r²SCAN+rVV10": 3.89, "rev-vdW-DF2": 3.31, "PBE0-D3(BJ)": 5.46, "r²SCAN": 3.99}}, "definitions": "A cell's energy of solution is that of moving one molecule or atom from the vacuum to the lowest site found in that cell, and is negative where it binds. The gas has to stay whole, with no new covalent bond, though it may bind to a metal's ion, and H₂O, NH₃, HF and H₂ to any cation. The potential relaxed it from dozens of starts in each cell, and r²SCAN+rVV10 from the lowest few of those. A real film also has rare sites that cells so small lack, which could hold the first of a gas more tightly. The gas's vibrations are harmonic, with the film held. One whose force constant is negative or under 0.05 eV/Å² is listed as soft, and is raised to that wherever it's used. The film's strain energy is that of its atoms as they stand, with the gas taken away, minus the relaxed film's. Two of the film's atoms count as bonded up to 0.33 Å beyond their covalent radii's sum, but not a metal to a metal, Si or Ge, nor two cations that only share an edge. A bond is listed as broken or made only if their distance also changes by more than 0.5 Å.", "cells_with_a_value": 5, "doubts": ["Some of these results are doubtful; see the notes after them."], "free_gas_in_r²SCAN+rVV10": {"bonds_Å": [1.277], "wavenumbers_per_cm": [2950]}, "median_energy_of_solution_eV": {"r²SCAN+rVV10": -0.47, "rev-vdW-DF2": -0.48, "PBE0-D3(BJ)": -0.47, "r²SCAN": -0.23}, "methods_with_dispersion_agree": {"on_the_sign": true, "spread_eV": 0.01, "as_a_percent_of_r²SCAN+rVV10's": 2}, "r²SCAN+rVV10's_median_with_the_gas's_zero-point_energy_eV": -0.43, "by_cell": {"cell 1": {"energy_above_the_free_gas_eV": {"r²SCAN+rVV10": -0.47, "rev-vdW-DF2": -0.48, "PBE0-D3(BJ)": -0.47, "r²SCAN": -0.25}, "r²SCAN+rVV10": {"zero-point_energy_above_the_free_gas's_eV": 0.04, "gas's_wavenumbers_per_cm": [30, 60, 90, 440, 470, 2470], "gas's_bonds_Å": [1.312], "nearest_contacts_Å": "H···H 1.54, H···H 2.51, H···H 2.58, H···H 2.75, H···Si 2.86, H···H 2.92", "gas's_Bader_charge": -0.05, "from_its_centre_to_the_untouched_film's_nearest_atom_Å": 2.79, "film's_largest_move_Å": "H 0.07", "film's_strain_energy_eV": 0.02, "film's_bonds_changed": "none", "gas's_atoms_from_its_centre_Å": "Cl -0.03 0.01 0.01; H 1.22 -0.31 -0.23", "film's_atoms_within_4_Å_of_that_centre": "H 2.72 -0.54 -0.46; H 2.19 0.70 1.84; H 0.74 2.56 -1.37; H -1.10 -2.78 -0.36; H 2.05 2.29 0.10; H -3.21 0.65 0.49; H 1.91 0.45 -2.97; H -2.92 -1.66 1.31; H 2.62 -2.45 -0.51; H -0.77 -3.32 1.26; C -1.35 -3.58 0.35; H 1.66 -3.45 0.52; H 0.35 2.38 -3.07; C 0.49 3.13 -2.28; H -3.81 -0.10 -1.00"}}, "cell 2": {"energy_above_the_free_gas_eV": {"r²SCAN+rVV10": -0.61, "rev-vdW-DF2": -0.6, "PBE0-D3(BJ)": -0.62, "r²SCAN": -0.35}, "r²SCAN+rVV10": {"zero-point_energy_above_the_free_gas's_eV": 0.05, "gas's_wavenumbers_per_cm": [80, 100, 140, 830, 840, 1760], "gas's_bonds_Å": [1.371], "nearest_contacts_Å": "H···N 1.66, H···H 2.19, H···H 2.48, H···H 2.59, H···Si 2.60, Cl···H 2.71", "gas's_Bader_charge": -0.09, "from_its_centre_to_the_untouched_film's_nearest_atom_Å": 2.7, "film's_largest_move_Å": "H 0.09", "film's_strain_energy_eV": 0.06, "film's_bonds_changed": "none", "gas's_atoms_from_its_centre_Å": "Cl -0.02 0.03 -0.01; H 0.67 -1.13 0.24", "film's_atoms_within_4_Å_of_that_centre": "H -1.62 -1.84 -1.13; H 2.68 -0.70 -0.51; H -1.66 -2.19 0.69; H -2.11 -0.60 1.94; H 0.95 -0.56 -2.72; H 0.25 -1.28 2.68; N 1.30 -2.58 0.75; H -1.81 2.41 0.65; H -3.06 0.71 -0.38; H 3.10 0.90 -1.07; C 0.63 -1.51 -3.14; C 3.50 0.01 -0.57; H -0.55 3.54 0.17; N -1.46 -3.16 0.94; Si 1.24 -2.34 2.47; C -2.13 -2.34 -1.97; Si 0.02 -3.77 0.37; H 3.78 0.29 0.45; C -3.19 -0.48 2.10; C -1.53 3.47 0.66; Si -1.24 -1.56 -3.41; H -1.72 -0.16 -3.60"}}, "cell 3": {"energy_above_the_free_gas_eV": {"r²SCAN+rVV10": -0.38, "rev-vdW-DF2": -0.34, "PBE0-D3(BJ)": -0.39, "r²SCAN": -0.11}, "r²SCAN+rVV10": {"zero-point_energy_above_the_free_gas's_eV": 0.06, "gas's_wavenumbers_per_cm": [80, 100, 150, 620, 690, 2310], "gas's_bonds_Å": [1.326], "nearest_contacts_Å": "H···N 2.00, H···H 2.31, Cl···H 2.41, H···H 2.44, H···H 2.47, H···Si 2.64", "gas's_Bader_charge": -0.04, "from_its_centre_to_the_untouched_film's_nearest_atom_Å": 2.37, "film's_largest_move_Å": "H 0.24", "film's_strain_energy_eV": 0.09, "film's_bonds_changed": "none", "gas's_atoms_from_its_centre_Å": "Cl 0.03 -0.02 0.00; H -0.97 0.84 -0.13", "film's_atoms_within_4_Å_of_that_centre": "H 0.63 -0.44 2.30; H 1.01 2.00 -1.06; H -1.97 -1.27 -0.84; H -1.84 -0.47 2.05; H 1.83 2.51 0.40; C 1.33 2.88 -0.49; H 0.81 -2.67 -1.59; N -2.74 1.77 -0.06; C -3.02 -1.03 -1.06; N 0.81 -0.93 3.17; H 0.65 -2.97 1.63; H 0.42 3.42 -0.20; H -2.51 2.29 0.78; Si -3.50 0.21 0.28; C -2.93 -0.40 1.96; H -2.96 -0.49 -2.02; N 2.38 -0.77 -2.62; N 3.62 -1.34 -0.06; Si 3.63 -0.39 -1.48; H -1.35 -2.07 -3.12"}}, "cell 4": {"energy_above_the_free_gas_eV": {"r²SCAN+rVV10": -0.39, "rev-vdW-DF2": -0.35, "PBE0-D3(BJ)": -0.39, "r²SCAN": -0.12}, "r²SCAN+rVV10": {"zero-point_energy_above_the_free_gas's_eV": 0.05, "gas's_wavenumbers_per_cm": [60, 90, 120, 530, 660, 2280], "gas's_bonds_Å": [1.326], "nearest_contacts_Å": "H···C 2.06, H···H 2.31, H···H 2.34, H···Si 2.49, H···Si 2.53, Cl···H 2.67", "gas's_Bader_charge": -0.07, "from_its_centre_to_the_untouched_film's_nearest_atom_Å": 2.27, "film's_largest_move_Å": "H 0.65", "film's_strain_energy_eV": 0.13, "film's_bonds_changed": "none", "gas's_atoms_from_its_centre_Å": "Cl -0.01 0.00 0.03; H 0.45 0.00 -1.21", "film's_atoms_within_4_Å_of_that_centre": "H -1.08 -0.99 2.27; H -1.40 0.98 -2.26; H 2.46 1.45 -0.09; H 0.89 -2.22 -1.70; H 1.46 0.72 2.45; H 2.91 -0.48 -0.04; H 0.61 2.87 -0.45; H -1.60 0.65 2.68; H -0.47 2.71 -1.81; C 1.08 0.22 -3.16; C 0.56 2.94 -1.54; C -1.29 -0.32 3.11; Si 1.85 1.81 -2.30; H -3.30 0.78 -0.80; N 2.98 1.63 -0.94; Si 0.57 -1.68 -3.04; H 2.07 2.72 1.26; N 3.42 -1.14 -0.61; H -3.38 -1.30 -0.89; C -1.69 1.08 -3.32; C 1.44 1.00 3.52; H 1.99 -2.75 2.00"}}, "cell 5": {"energy_above_the_free_gas_eV": {"r²SCAN+rVV10": -0.48, "rev-vdW-DF2": -0.48, "PBE0-D3(BJ)": -0.47, "r²SCAN": -0.23}, "r²SCAN+rVV10": {"zero-point_energy_above_the_free_gas's_eV": 0.04, "gas's_wavenumbers_per_cm": [30, 50, 100, 420, 490, 2450], "gas's_bonds_Å": [1.314], "nearest_contacts_Å": "H···H 1.48, H···H 2.36, H···H 2.44, H···Si 2.78, H···H 3.16, H···C 3.16", "gas's_Bader_charge": -0.05, "from_its_centre_to_the_untouched_film's_nearest_atom_Å": 2.69, "film's_largest_move_Å": "H 0.36", "film's_strain_energy_eV": 0.04, "film's_bonds_changed": "none", "gas's_atoms_from_its_centre_Å": "Cl -0.02 -0.03 0.00; H 0.69 1.07 0.13", "film's_atoms_within_4_Å_of_that_centre": "H 1.56 2.22 0.45; H 1.17 0.59 2.48; H 1.47 2.06 -1.86; H -1.70 -2.60 0.85; H 2.94 -0.82 1.29; H 1.01 -3.13 -0.38; H 0.64 0.05 -3.26; H -2.13 2.48 -0.70; H -0.82 -2.17 2.85; N -2.35 1.45 2.44; H 3.72 0.37 -0.55; H 0.03 2.99 -2.33; N 1.75 0.85 3.27; H -3.78 0.72 -0.11; N -2.60 2.92 0.09; Si -1.98 2.96 1.66; C 1.13 2.97 -2.36; H 0.66 -3.52 1.71; H -1.48 -3.16 -1.90; Si 3.02 2.57 0.34"}}}, "notes_on_the_results": {"doubts": ["The gas broke up or bonded to the film in 363 of the learned potential's 994 relaxations to a site, and in r²SCAN+rVV10's runs at 3 of 18 sites. Those runs are left out. Many starts force it into tight places, so that share isn't a likelihood. Such a reaction could hold it more tightly, or carry it through in another form."]}, "run_times": ["r²SCAN+rVV10 relaxation and vibrations of the free gas, in VASP (2 atoms): 303 s on 16 vCPUs (Intel Xeon).", "single points in r²SCAN+rVV10, then rev-vdW-DF2, then r²SCAN, then PBE0-D3(BJ), in VASP, 16 runs (2 to 142 atoms): 176 to 1,261 s each on 16 vCPUs (AMD EPYC, Intel Xeon).", "r²SCAN+rVV10 relaxation of the film alone, in VASP, 9 runs (140 atoms): 214 to 651 s each on 16 vCPUs (AMD EPYC, Intel Xeon).", "the search for sites and paths with the learned potential PET-MAD-S 1.6, 5 runs (142 atoms): 2,650 to 6,255 s each on 16 vCPUs (AMD EPYC, Intel Xeon).", "r²SCAN+rVV10 relaxation of the gas at a site, in VASP, 18 runs (142 atoms): 137 to 701 s each on 16 vCPUs (AMD EPYC, Intel Xeon).", "r²SCAN+rVV10 search for the saddle at a top, in VASP, 18 runs (142 atoms): 288 to 1,456 s each on 16 vCPUs (AMD EPYC, Intel Xeon).", "r²SCAN+rVV10 relaxations from both sides of the highest top, in VASP, 5 runs (142 atoms): 705 to 1,356 s each on 16 vCPUs (AMD EPYC, Intel Xeon).", "single points in r²SCAN+rVV10, in VASP, 10 runs (140 atoms): 191 to 323 s each on 16 vCPUs (AMD EPYC, Intel Xeon).", "r²SCAN+rVV10 vibrations of the gas in the held film, in VASP, 10 runs (142 atoms): 514 to 1,231 s each on 16 vCPUs (AMD EPYC, Intel Xeon)."]}